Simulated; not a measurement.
{"formula": "CaEuP2O7", "space_group": "P-1", "property": "magnetic ground state among collinear orders", "method": {"name": "r²SCAN", "program": "dft", "known_error": "On compounds whose moments are Eu's in our tests, it told rightly whether a magnet has a net moment or is an antiferromagnet in 40 of 65, gave a net moment to 25 of the 51 antiferromagnets, and gave moments to all 6 that have no magnetic order. Its competing phases and elements may have used any of our builds. Put on one zero, their energies agreed within 0.13 meV per atom in nine of ten, but about one magnetic run in fifty ended in another state."}, "notes": ["The moments are spins alone, and a site's is that within a sphere whose radius is about 0.4 of its atom's shortest bond.", "r²SCAN can make the volume of a compound of divalent Eu 5% too small.", "r²SCAN puts europium's filled 4f states too high, so the real gap may be much wider than r²SCAN's."], "caution": "Some of these results are doubtful; see the notes after them.", "structure": {"cell": {"a": 6.833, "b": 6.828, "c": 6.872, "alpha": 65.29, "beta": 84.23, "gamma": 88.32}, "sites": [["Ca", "2i", 0.1524, 0.2664, 0.1012], ["Eu", "2i", 0.3695, 0.697, 0.2666], ["P", "2i", 0.1396, 0.1831, 0.6314], ["P", "2i", 0.3563, 0.7739, 0.7652], ["O", "2i", 0.0636, 0.9081, 0.261], ["O", "2i", 0.1366, 0.3528, 0.4027], ["O", "2i", 0.1928, 0.6495, 0.9433], ["O", "2i", 0.2575, 0.9851, 0.5993], ["O", "2i", 0.2543, 0.2439, 0.7757], ["O", "2i", 0.4336, 0.6539, 0.6338], ["O", "2i", 0.4842, 0.1584, 0.133]], "relaxed_in": "r²SCAN", "starting_structure": "a guess, made by putting other elements into another crystal's structure, and relaxing or resizing it with learned potentials"}, "values": {"magnetic_order": "ferromagnetic", "kind_of_order_is_decided_in_this_method": false, "net_moment_μB_per_formula_unit": 7.0, "magnetisation_T": 0.56, "site_moments_μB": {"Eu": 6.77}, "list_of_orders": [{"order": "parallel spins", "energy_meV_per_magnetic_atom": 0}, {"order": "spins opposed in none of the Eu–Eu pairs at 3.79 Å, none at 4.49 Å, none at 5.52 Å and all at 5.78 Å", "energy_meV_per_magnetic_atom": 0.1}, {"order": "spins opposed in none of the Eu–Eu pairs at 3.79 Å, none at 4.49 Å, all at 5.52 Å and none at 5.78 Å", "energy_meV_per_magnetic_atom": 0.1}, {"order": "spins opposed in none of the Eu–Eu pairs at 3.79 Å, none at 4.49 Å, all at 5.52 Å and all at 5.78 Å", "energy_meV_per_magnetic_atom": 0.2}, {"order": "spins opposed in all of the Eu–Eu pairs at 3.79 Å, none at 4.49 Å, all at 5.52 Å and none at 5.78 Å", "energy_meV_per_magnetic_atom": 2.3}]}, "ground_state": {"method": "r²SCAN", "program": "dft", "energy_above_hull_meV_per_atom": 9}, "notes_on_the_results": {"notes": ["By their coarse meshes of k-points, the list's energies can be several meV off.", "Going by its formulas, the lowest mixture of competing phases holds more trivalent Eu than the crystal does. r²SCAN binds that ion too weakly, and so puts the crystal too low against that mixture.", "The magnetic order is undecided, since the lowest states are too close to rank with confidence. One of them has opposed spins and no net moment, and the values are for another.", "This is the lowest state found from 17 collinear starts. The list's distances and energies, per Eu, are from rougher runs with fewer k-points, on the structure relaxed from parallel spins. With the full k-points, and relaxed only where that promised a gain, the best other state lies 0.1 meV per Eu higher. The gap depends on the order: in r²SCAN and on the same k-points, another state, with opposed spins and no net moment, has a gap that is 0.08 eV wider. The list leaves out further states, from +0.2 up."]}}